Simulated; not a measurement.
{"material": "amorphous SiO₂/largely crystalline HfO₂ with an oxide layer of 75% Sr and 25% Te", "family": "dipole layers between amorphous silica and largely crystalline hafnia", "design": {"dopant": "Te", "codopant": "Sr", "share": 75}, "added_cations_1e14_per_cm2": {"Sr": 5.44, "Te": 1.81}, "method": "Learned potentials made this structure. NEP89 quenched the two films, and PET-MAD relaxed them, and then, with every mass set to 25 u, melted the middle of the stack at 5000 K, held it at 3200 K for 4.5 ps, cooled it to 1400 K in 9 ps and then to 100 K, and relaxed it. r²SCAN at 500 eV (PAW, Γ point, dipole correction) then relaxed it for up to 12 steps, towards 0.12 eV/Å. Atoms tagged 0 stayed where the potentials put them, and those tagged 2 moved as one body. The undoped stacks' and crystalline oxides' values were calculated beforehand in the DFT code, with the same PAW files. A threshold shift is the vacuum step of a blank, which is the same stack with a layer of HfO₂, less this stack's.", "check_against_measurements": "This method missed its check: for six elements, differences between mean shifts were 0.32 V off, where 0.25 was allowed and predicting no change gives 0.44. That supports a large change's direction, and not its size. The other quantities are unchecked. Measured with Sr alone, in other stacks: the most negative of five caps of unknown dose (Kirsch et al., Applied Physics Letters, 2008), whose shifts were 0.25 to 0.6 V in size (Sivasubramani et al., VLSI Symposium 2007). No measured shift was compared for Te.", "limits": "There is no silicon channel, gate metal or fixed charge, and the layer was put at the interface by hand. The potentials have no explicit long-range electrostatics. PET-MAD's energies favour large dipoles more than r²SCAN's do, so it probably exaggerates differences between layers. The slab's free faces can set its gap. The melt's height is fixed by an assumed volume for each oxide, which the added thickness mostly repeats.", "note": "This is one small glass. Its step scatters from glass to glass by 0.6 to 1.2 V, depending on the layer, so only the mean of many is a prediction. A state's shares are as the DFT code divides it among the atoms, and another division would give other shares.", "zero_of_the_shifts": "The blank only adds HfO₂ to HfO₂, which should shift nothing, yet its vacuum step lies 0.26 ± 0.05 V from that of the stack with no layer, for an unknown cause. So the zero of these shifts is unsure by about that much, and those from the blank were mostly more negative than the measured ones.", "threshold_shift_of_all_cells_V": {"mean": -1.175, "standard_error": 0.09, "cells": 128, "mean_from_the_stack_with_no_layer": -0.911}, "r2SCAN": {"vacuum_step_hafnia_less_silica_eV": 1.006, "slab_gap_eV": 3.079, "highest_filled_state_shares": {"O": 0.96, "Si": 0.0, "Hf": 0.04, "Sr": 0.0, "Te": 0.0}, "lowest_empty_state_shares": {"O": 0.67, "Si": 0.29, "Hf": 0.0, "Sr": 0.01, "Te": 0.03}, "threshold_shift_V": -1.89, "largest_force_left_eV_per_angstrom": 0.644, "dopants": {"Sr": {"effective_coordination_number": 5.61, "oxygen_bond_angstrom": 2.524, "share_of_its_oxygens_on_Si": 0.08, "share_of_its_oxygens_on_Hf": 0.8}, "Te": {"effective_coordination_number": 2.99, "oxygen_bond_angstrom": 1.873, "share_of_its_oxygens_on_Si": 0.0, "share_of_its_oxygens_on_Hf": 0.33}}, "Si_O_Si_bridges": 46, "oxygens_on_one_Si": 3, "O_O_bonds": 0}, "structure_from_the_learned_potentials": {"cell_angstrom": [10.5, 10.5, 29.0], "elements": "O Si O O O O Si O O O Si O O Si O O Si Si Si O O Si O O O Si Si O Si O O O Si O O Si Si O O Si O Si O Si O O O O Si Si O O Si O O Si O O Si O O O O O O O Si O O O Si O O O Hf O O O O O Hf O O Hf O O Hf O O O Hf O O O Hf O O O Hf O Hf O O O O O O O O O O O Hf O O Hf Hf Hf O O Hf O O Hf Hf Hf Hf Hf Hf Hf O O O Hf Hf Hf O O O O O O Hf O Sr Te O O O O Sr O Te Sr Sr O Sr O Sr O O O", "tags": "010010001011001101110100101100110100100110001000000100100001011101101111112212221112112212212112212111222112122222112122222121222111111121111212111111111111111111", "positions_angstrom": [[7.891, 5.193, 6.193], [9.372, 1.747, 10.258], [6.822, 0.282, 7.923], [1.609, 0.13, 7.873], [1.842, 1.659, 10.177], [0.536, 1.276, 5.752], [8.693, 3.921, 6.857], [8.406, 7.182, 7.894], [3.337, 8.992, 11.95], [0.491, 7.145, 7.787], [8.897, 4.633, 9.977], [7.836, 1.725, 9.741], [2.058, 3.404, 5.243], [9.74, 7.282, 8.833], [9.661, 6.1, 10.015], [7.067, 8.932, 9.791], [4.563, 2.6, 8.132], [2.169, 7.936, 12.441], [3.737, 5.221, 11.433], [7.434, 4.861, 10.649], [5.439, 8.671, 7.626], [9.93, 9.298, 11.141], [3.94, 5.146, 5.104], [1.858, 6.798, 5.514], [4.134, 5.553, 9.864], [4.308, 0.776, 5.803], [6.777, 5.574, 11.976], [0.764, 8.577, 11.767], [6.03, 9.64, 8.777], [7.02, 7.79, 5.72], [5.893, 9.667, 12.021], [3.895, 1.082, 11.72], [7.302, 1.797, 8.189], [9.852, 8.704, 9.623], [4.41, 7.724, 5.358], [0.564, 7.515, 6.19], [7.032, 8.656, 11.387], [9.622, 7.086, 5.562], [4.414, 2.258, 5.054], [3.175, 2.287, 10.874], [1.831, 1.524, 15.615], [1.221, 1.483, 8.676], [6.127, 2.892, 8.229], [3.434, 6.524, 5.84], [7.723, 5.284, 13.233], [3.928, 3.719, 7.177], [5.436, 10.142, 5.446], [4.317, 1.161, 7.395], [8.194, 6.815, 6.314], [3.628, 3.622, 5.588], [8.135, 2.38, 6.905], [2.7, 6.42, 11.894], [0.884, 2.815, 6.172], [3.536, 6.479, 7.45], [10.136, 1.464, 8.872], [1.424, 10.497, 6.252], [8.848, 4.271, 8.418], [2.868, 0.084, 5.515], [5.616, 8.594, 6.009], [9.603, 3.322, 10.76], [0.703, 9.109, 5.933], [6.583, 7.159, 11.679], [3.027, 3.72, 11.672], [4.752, 10.054, 9.752], [10.112, 3.799, 6.084], [4.078, 2.691, 9.622], [3.037, 5.565, 8.673], [1.507, 2.741, 7.688], [5.186, 5.1, 12.208], [8.56, 8.844, 11.951], [4.429, 10.058, 11.365], [1.668, 5.01, 9.01], [5.067, 1.15, 18.228], [6.634, 6.185, 20.327], [10.095, 0.658, 22.416], [8.348, 10.042, 22.129], [10.074, 3.334, 19.514], [6.596, 9.72, 23.941], [8.346, 7.318, 21.937], [8.343, 2.068, 21.93], [1.595, 7.523, 16.144], [2.869, 3.514, 19.593], [8.065, 6.487, 18.216], [4.845, 8.572, 23.518], [10.068, 6.242, 20.27], [0.917, 1.135, 18.203], [1.344, 8.574, 23.522], [1.344, 4.795, 22.132], [7.815, 4.063, 17.269], [4.844, 10.043, 22.127], [8.344, 3.319, 23.516], [6.549, 8.771, 20.08], [8.346, 4.793, 22.13], [3.281, 6.144, 16.339], [8.32, 7.585, 19.846], [3.096, 2.027, 23.886], [3.1, 7.278, 23.894], [4.923, 6.419, 18.314], [6.595, 5.907, 22.421], [3.091, 1.088, 20.258], [10.054, 10.148, 18.596], [0.668, 9.005, 17.274], [4.843, 4.795, 22.13], [6.592, 7.279, 23.889], [6.594, 2.027, 23.884], [6.709, 3.454, 19.885], [8.319, 9.076, 18.296], [4.841, 7.319, 21.934], [2.948, 8.69, 19.735], [4.843, 2.068, 21.93], [10.091, 2.026, 23.889], [1.344, 10.044, 22.129], [3.094, 0.658, 22.415], [1.342, 7.321, 21.94], [6.445, 9.936, 16.312], [8.387, 2.284, 19.841], [8.346, 8.571, 23.52], [3.188, 5.123, 18.321], [3.094, 9.72, 23.942], [1.341, 2.071, 21.932], [4.843, 3.319, 23.516], [10.096, 9.718, 23.945], [10.092, 7.276, 23.898], [1.34, 7.492, 19.874], [10.094, 5.909, 22.424], [1.306, 2.225, 19.824], [1.343, 3.322, 23.518], [6.597, 0.656, 22.414], [3.094, 5.91, 22.422], [6.563, 10.244, 18.556], [10.225, 8.737, 19.975], [3.114, 6.138, 20.226], [6.644, 0.929, 20.273], [6.616, 4.99, 18.581], [4.75, 7.767, 19.871], [4.75, 2.373, 19.702], [6.594, 4.468, 23.944], [8.854, 10.306, 15.07], [7.237, 2.076, 15.118], [1.723, 7.596, 13.937], [5.032, 8.908, 18.113], [10.094, 4.467, 23.946], [4.749, 7.583, 16.552], [3.093, 4.468, 23.946], [2.99, 10.48, 17.59], [7.061, 0.259, 14.725], [1.824, 3.905, 17.18], [10.04, 0.875, 20.348], [1.536, 6.53, 18.108], [3.242, 8.739, 15.95], [8.379, 7.955, 16.166], [6.267, 6.816, 15.638], [2.115, 3.322, 15.387], [9.595, 1.952, 16.135], [10.03, 5.108, 17.831], [9.811, 0.46, 11.197], [6.516, 4.418, 15.199], [10.346, 6.607, 15.692], [10.248, 5.719, 13.516], [4.873, 3.932, 18.104], [0.357, 3.748, 14.81], [8.426, 1.071, 18.212]]}, "structure_after_r2SCAN": {"cell_angstrom": [10.5, 10.5, 29.0], "elements": "O Si O O O O Si O O O Si O O Si O O Si Si Si O O Si O O O Si Si O Si O O O Si O O Si Si O O Si O Si O Si O O O O Si Si O O Si O O Si O O Si O O O O O O O Si O O O Si O O O Hf O O O O O Hf O O Hf O O Hf O O O Hf O O O Hf O O O Hf O Hf O O O O O O O O O O O Hf O O Hf Hf Hf O O Hf O O Hf Hf Hf Hf Hf Hf Hf O O O Hf Hf Hf O O O O O O Hf O Sr Te O O O O Sr O Te Sr Sr O Sr O Sr O O O", "tags": "010010001011001101110100101100110100100110001000000100100001011101101111112212221112112212212112212111222112122222112122222121222111111121111212111111111111111111", "positions_angstrom": [[7.891, 5.193, 6.193], [9.366, 1.763, 10.244], [6.822, 0.282, 7.923], [1.609, 0.13, 7.873], [1.845, 1.668, 10.173], [0.536, 1.276, 5.752], [8.693, 3.921, 6.857], [8.406, 7.182, 7.894], [3.362, 9.055, 11.807], [0.491, 7.145, 7.787], [8.888, 4.64, 9.986], [7.832, 1.739, 9.734], [2.058, 3.404, 5.243], [9.74, 7.282, 8.833], [9.654, 6.114, 10.013], [7.104, 8.984, 9.771], [4.563, 2.6, 8.132], [2.209, 8.02, 12.322], [3.73, 5.258, 11.421], [7.436, 4.874, 10.673], [5.439, 8.671, 7.626], [9.916, 9.318, 11.074], [3.94, 5.146, 5.104], [1.858, 6.798, 5.514], [4.13, 5.572, 9.847], [4.308, 0.776, 5.803], [6.738, 5.659, 11.949], [0.767, 8.59, 11.633], [6.03, 9.64, 8.777], [7.02, 7.79, 5.72], [5.935, 9.734, 12.007], [3.935, 1.141, 11.705], [7.302, 1.797, 8.189], [9.822, 8.733, 9.557], [4.41, 7.724, 5.358], [0.564, 7.515, 6.19], [7.025, 8.682, 11.359], [9.622, 7.086, 5.562], [4.414, 2.258, 5.054], [3.171, 2.323, 10.874], [2.111, 2.429, 15.257], [1.221, 1.483, 8.676], [6.127, 2.892, 8.229], [3.434, 6.524, 5.84], [7.663, 5.571, 13.227], [3.928, 3.719, 7.177], [5.436, 10.142, 5.446], [4.317, 1.161, 7.395], [8.194, 6.815, 6.314], [3.628, 3.622, 5.588], [8.135, 2.38, 6.905], [2.718, 6.485, 11.837], [0.884, 2.815, 6.172], [3.536, 6.479, 7.45], [10.133, 1.469, 8.859], [1.424, 10.497, 6.252], [8.848, 4.271, 8.418], [2.868, 0.084, 5.515], [5.616, 8.594, 6.009], [9.599, 3.325, 10.74], [0.703, 9.109, 5.933], [6.47, 7.207, 11.517], [3.02, 3.764, 11.639], [4.778, 10.106, 9.73], [10.112, 3.799, 6.084], [4.06, 2.711, 9.607], [3.048, 5.527, 8.654], [1.507, 2.741, 7.688], [5.17, 5.14, 12.195], [8.578, 8.78, 11.911], [4.474, 10.132, 11.342], [1.653, 5.037, 8.992], [5.02, 2.052, 17.806], [6.531, 7.203, 19.987], [10.007, 1.637, 22.037], [8.26, 11.021, 21.75], [10.069, 4.267, 19.269], [6.508, 10.699, 23.562], [8.258, 8.298, 21.558], [8.255, 3.048, 21.551], [1.504, 8.29, 15.924], [2.837, 4.41, 19.268], [7.923, 7.331, 17.859], [4.756, 9.552, 23.14], [9.966, 7.198, 19.86], [0.858, 2.009, 17.801], [1.256, 9.554, 23.143], [1.256, 5.775, 21.753], [7.821, 4.66, 17.51], [4.756, 11.022, 21.748], [8.256, 4.299, 23.137], [6.472, 9.756, 19.68], [8.257, 5.773, 21.751], [3.217, 6.922, 16.081], [8.249, 8.509, 19.472], [3.008, 3.006, 23.507], [3.011, 8.258, 23.515], [4.831, 7.313, 18.018], [6.507, 6.886, 22.042], [3.033, 1.983, 19.872], [9.976, 11.06, 18.301], [0.62, 9.832, 17.01], [4.754, 5.774, 21.752], [6.503, 8.258, 23.51], [6.506, 3.007, 23.505], [6.509, 4.424, 19.748], [8.28, 9.937, 17.918], [4.753, 8.299, 21.555], [2.884, 9.623, 19.262], [4.754, 3.048, 21.551], [10.003, 3.005, 23.51], [1.256, 11.023, 21.75], [3.006, 1.637, 22.036], [1.253, 8.301, 21.561], [6.507, 10.861, 15.836], [8.268, 3.305, 19.352], [8.258, 9.551, 23.141], [3.121, 6.01, 18.055], [3.005, 10.7, 23.563], [1.253, 3.05, 21.553], [4.755, 4.299, 23.137], [10.008, 10.698, 23.566], [10.004, 8.256, 23.519], [1.253, 8.461, 19.515], [10.006, 6.889, 22.045], [1.236, 3.115, 19.456], [1.255, 4.301, 23.139], [6.508, 1.636, 22.035], [3.005, 6.889, 22.044], [6.538, 11.185, 18.141], [10.133, 9.679, 19.692], [3.013, 7.101, 19.876], [6.571, 1.902, 19.835], [6.49, 5.887, 18.437], [4.69, 8.746, 19.498], [4.696, 3.237, 19.349], [6.506, 5.447, 23.565], [8.907, 10.995, 14.511], [7.602, 2.916, 14.881], [1.763, 7.841, 13.818], [5.045, 9.78, 17.632], [10.006, 5.446, 23.567], [4.672, 8.358, 16.192], [3.004, 5.447, 23.567], [2.961, 11.319, 17.22], [7.175, 1.191, 14.299], [1.743, 4.748, 16.875], [9.96, 1.828, 19.956], [1.447, 7.347, 17.798], [3.12, 9.488, 15.581], [8.242, 8.791, 15.831], [6.178, 7.528, 15.29], [2.262, 4.256, 15.119], [10.019, 2.487, 15.652], [9.927, 5.954, 17.61], [9.777, 0.46, 11.165], [6.441, 4.972, 15.325], [10.187, 7.423, 15.458], [10.032, 6.407, 13.377], [4.844, 4.832, 17.71], [0.526, 4.486, 14.407], [8.396, 1.93, 17.813]]}, "run_times": ["melt and quench of 2 cells with the learned potential PET-MAD, 64 runs (162 atoms): 2,706 to 5,179 s each on 4 vCPUs (AMD EPYC, Intel Xeon).", "r²SCAN relaxation, 128 runs (162 atoms): 121 to 1,333 s each on 16 vCPUs (AMD EPYC, Intel Xeon).", "HSE06 single point, 4 runs (162 atoms): 609 to 1,243 s each on 16 vCPUs (AMD EPYC, Intel Xeon)."]}